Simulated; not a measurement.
{"formula": "GeO2", "space_group": "P4_2/mnm", "property": "lattice thermal conductivity", "of": {"temperature_K": 300}, "method": {"name": "the phonons' Boltzmann equation with three-phonon, four-phonon and isotope scattering, and wave-like tunnelling between branches, on forces from r²SCAN", "program": "The DFT code, phono3py 4.13 and FourPhonon 1.3, with our own scripts for the force constants", "known_error": "In our test of r²SCAN near 300 K on 44 crystals that are bonded in three dimensions, it lay typically 13% above single crystals' measured values and 50% above polycrystals', and one in ten was off by a factor of 2."}, "notes": ["The conductivity is a mean over directions, for the perfect lattice as it is at 0 K, whether or not that survives to this temperature.", "The force constants were fitted to the forces in 108 randomly displaced supercells, with Born charges found by perturbation theory with r²SCAN.", "The strongest bonds set the cubic forces' share, which says little of a loosely held atom.", "The carriers' medians are weighted by the heat that each mode carries, and that of the free path needn't be the product of the other two. These medians follow whichever modes still carry the heat, so more scattering can raise them.", "Branches are counted from the lowest at each wavevector.", "The phonons' mesh has 2,057 wavevectors, and a listed mode's share of the heat is that of all its equivalent wavevectors together. The modes nearest Γ also stand for the longer waves that the mesh misses, so their shares, and those of the lowest frequencies, depend on the mesh.", "Tunnelling between branches is in the conductivity, and is left out of the shares of the heat and of the medians. Tunnelling isn't calculated again for any figure in grains, with one isotope or without four-phonon scattering.", "The grains' walls are taken to scatter every phonon.", "Wavevectors q are in the reciprocal axes of the conventional cell.", "The remaining notes are on the crystal's structure and ground state.", "The gap in r²SCAN is typically 20 to 30% too narrow, by our tests."], "structure": {"cell": {"a": 4.411, "c": 2.87}, "sites": [["Ge", "2a", 0, 0, 0], ["O", "4f", 0.306, 0.306, 0]], "relaxed_in": "r²SCAN", "starting_structure": "a calculated one from the Materials Project"}, "values": {"conductivity_W_per_m_K": 47, "conductivity_by_axis_W_per_m_K": {"a": 39, "b": 39, "c": 62}, "isotopically_pure_conductivity_W_per_m_K": 49, "conductivity_in_100_nm_grains_W_per_m_K": 26, "lattice_thermal_diffusivity_mm2_per_s": 15, "isochoric_heat_capacity_MJ_per_m3_K": 3.01, "heat_carriers": {"median_free_path_nm": 62, "median_speed_km_per_s": 4.9, "median_lifetime_ps": 12, "percent_of_heat_capacity_that_carries_half_the_heat": 2.1}, "frequency_below_which_heat_is_carried_cm-1": {"50%": 132, "90%": 318}, "percent_of_heat_by_frequency_cm-1": {"0 to 50": 15, "50 to 100": 22, "100 to 150": 20, "150 to 200": 15, "200 to 250": 11, "250 to 300": 6, "300 to 350": 5, "350 to 400": 4, "over 400": 4}, "percent_of_heat_by_branch": {"1": 30, "2": 19, "3": 25, "4": 8, "5": 6, "6": 3, "7 to 18": 9}, "modes_that_carry_the_most_heat": [{"branch": 3, "at": "q = (1/11, 0, 1/17)", "equivalent_wavevectors": 8, "frequency_cm-1": 85, "speed_km_per_s": 9.0, "lifetime_ps": 48, "percent_of_heat": 3.8}, {"branch": 3, "at": "q = (0, 0, 1/17)", "equivalent_wavevectors": 2, "frequency_cm-1": 66, "speed_km_per_s": 9.6, "lifetime_ps": 120, "percent_of_heat": 3.2}, {"branch": 1, "at": "q = (1/11, 0, 0)", "equivalent_wavevectors": 4, "frequency_cm-1": 35, "speed_km_per_s": 5.0, "lifetime_ps": 220, "percent_of_heat": 3.2}, {"branch": 3, "at": "q = (1/11, 0, 0)", "equivalent_wavevectors": 4, "frequency_cm-1": 50, "speed_km_per_s": 7.2, "lifetime_ps": 69, "percent_of_heat": 2.1}, {"branch": 1, "at": "q = (1/11, 1/11, 1/17)", "equivalent_wavevectors": 8, "frequency_cm-1": 46, "speed_km_per_s": 4.2, "lifetime_ps": 120, "percent_of_heat": 1.8}, {"branch": 2, "at": "q = (0, 0, 1/17)", "equivalent_wavevectors": 2, "frequency_cm-1": 34, "speed_km_per_s": 4.9, "lifetime_ps": 220, "percent_of_heat": 1.5}, {"branch": 1, "at": "q = (0, 0, 1/17)", "equivalent_wavevectors": 2, "frequency_cm-1": 34, "speed_km_per_s": 4.9, "lifetime_ps": 220, "percent_of_heat": 1.5}, {"branch": 3, "at": "q = (1/11, 1/11, 1/17)", "equivalent_wavevectors": 8, "frequency_cm-1": 107, "speed_km_per_s": 8.6, "lifetime_ps": 21, "percent_of_heat": 1.3}], "heat_capacity_weighted_anharmonic_linewidth_percent_of_frequency": 0.85, "cubic_forces_at_classical_thermal_displacements_percent_of_harmonic": 11, "four_phonon_percent_of_heat_carrying_phonons_scattering": 3, "tunnelling_percent_of_conductivity": 1}, "measured": ["Measured on GeO2 (P42/mnm): thermal conductivity 52.9 W/(m K) (film, 1100 nm, along c, 300 K, time-domain thermoreflectance)."], "ground_state": {"method": "r²SCAN", "program": "dft", "energy_above_hull_meV_per_atom": 0, "magnetic_order": "none"}, "notes_on_the_results": {"notes": ["The conductivity would be 3% higher without four-phonon scattering, and 2% higher in the relaxation-time approximation.", "Our own correction for the longest sound waves, which phono3py's mesh samples poorly, gives 10% of the conductivity.", "A separate calculation of its harmonic spectrum, by frozen waves, found no imaginary mode at its own wavevectors.", "The remaining notes are on the crystal's structure and ground state.", "The crystal's relaxation began in space group Pnnm with 6 atoms in the primitive cell, and ended within 0.03 Å of the higher symmetry of space group P4_2/mnm."]}, "run_times": {"this_property": ["Drawing of randomly displaced supercells: 1 s on 4 vCPUs (AMD EPYC).", "r²SCAN single point, 112 runs: from 4 s (18 atoms, 18 k-points) to 15 s (30 atoms, 15 k-points) on 4 vCPUs (AMD EPYC), summing to 15 min.", "r²SCAN DFPT permittivity and Born charges with their ground state (6 atoms, 250 k-points, 250-point k-mesh for the density and further k-points of its own for the field's response): 10 s on 4 vCPUs (AMD EPYC).", "phono3py and FourPhonon, phonon Boltzmann transport with three-phonon scattering and randomly sampled four-phonon processes, after a fit of force constants to given forces (6 atoms, 2,057 three-phonon q-points): 4.1 min on 16 vCPUs (AMD EPYC).", "Together these used 2.1 vCPU-hours."]}}